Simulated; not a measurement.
{"formula": "CaCo", "space_group": "R-3m", "property": "orbital make-up of the electronic states", "method": {"name": "r²SCAN+rVV10, with Löwdin's projections of the states", "program": "our DFT code", "known_error": "In our tests on 61 crystals, our DFT code and VASP agreed within 0.05 eV on a centre and 1 point on a share nine times in ten, but another choice of orbitals often changes a share by 10 to 60% of itself, and typically moves a centre by 0.1 eV, or by 0.3 for an early metal's d and 0.7 for a metal's p."}, "notes": ["Our DFT code projects the states on free atoms' orbitals, made orthogonal by Löwdin's method, and our own script averages over energy, so counts and shares are approximate.", "A shell's centre is the mean energy of the middle 80% of its filled states, over all its element's atoms, and its marks are the means around their 10% and 90% points. Its count includes its share of the bonds, so a formally empty shell has one too.", "Energies are from the Fermi level, and states are counted down to −12 eV. A shell may have gaps between its marks, so its centre is a mean and needn't be a level. Weight in a distant band can pull a mark far out, and the centre too.", "Densities of states are of both spins, and are converged to about 5%, except beside narrow peaks and in dips. Those at the Fermi level are averaged over about 0.1 eV, so beside a steep edge they take in its tail.", "The rest of the states lies in shells that aren't named, such as most elements' outer s, or in no orbital, as between the atoms. Most metals' empty p shells aren't projected on, so their neighbours' counts and shares take in part of that weight.", "The empty d shell of Ca is projected on for the shares, and not for the counts.", "The d shell of Ca is wide enough to take in part of the neighbours' states, so its weight at the Fermi level can be too high.", "The remaining notes are on the crystal's structure and ground state.", "r²SCAN puts the magnetic metals Cr, Fe and Co too low in energy beside many of their compounds, so one that has been made can seem unstable, most of all where that element is among its competing phases.", "r²SCAN+rVV10 can give a metal moments that are too large, or that the real one lacks, and can choose the wrong order."], "caution": "The crystal's structure or ground state is in some doubt; see the notes after the results.", "values": {"filled_shells": {"Co 3d": {"electrons_per_atom": 8.0, "centre_eV": -2.13, "lower_mark_eV": -3.6, "upper_mark_eV": -0.9}}, "states_at_the_fermi_level_per_eV_per_atom": 0.5, "mean_states_per_eV_per_atom_in_ranges_from_the_fermi_level": {"−1.5 to 0 eV": 1.17, "−0.3 to 0 eV": 0.7, "0 to 0.3 eV": 0.53, "0 to 1.5 eV": 0.85}, "shares_at_the_fermi_level_percent": {"Co 3d": 52, "Ca 3d": 26, "the rest": 22}, "states_at_the_fermi_level_per_eV_per_atom_of_its_element": {"Ca 3d": 0.26, "Co 3d": 0.53}}, "structure": {"cell": {"a": 3.866, "c": 22.974}, "sites": [["Ca", "6c", 0, 0, 0.0879], ["Co", "6c", 0, 0, 0.333]], "relaxed_in": "r²SCAN+rVV10", "starting_structure": "a calculated one from the Alexandria database"}, "ground_state": {"method": "r²SCAN+rVV10", "program": "our DFT code", "energy_above_hull_meV_per_atom": 114, "magnetic_order": "antiferromagnetic"}, "notes_on_the_results": {"notes": ["Within 1.5 eV of the Fermi level the density of states, per eV and atom and averaged over about 0.1 eV, is highest (2.24) at −1.25 eV. It stays above half of that from −2.68 to −0.98 eV, which reaches beyond those 1.5 eV. Within 1.5 eV of the Fermi level it is lowest (0.43) at +0.10 eV.", "The remaining notes are on the crystal's structure and ground state.", "Against the structure on which the magnetic orders were first compared, the lowest one's relaxation strains the crystal by up to 2.9%."]}, "run_times": {"this_property": ["Our DFT code, r²SCAN+rVV10 single point with density of states, 2 runs (8 atoms, 11×11×11 k-mesh, 20×20×20 k-mesh for the density of states, spin-polarised): 71 to 93 s each on 16 vCPUs (AMD EPYC).", "Of these, the runs added for the analysis of the shells (methods run: r²SCAN+rVV10) used 19 vCPU-minutes.", "Of these, the runs added for the analysis of the Fermi level (methods run: r²SCAN+rVV10) used 25 vCPU-minutes.", "A calculation may also rest on runs that weren't added for it."]}}